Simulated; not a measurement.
{"formula": "Hf2MnZn6", "space_group": "P-3m1", "property": "electric field gradients and quadrupole couplings", "method": {"name": "r²SCAN", "program": "dft", "known_error": "In our tests on 74 crystals, none a known magnet or with a U, 83 quadrupole couplings lay typically 10% from the measured ones, but small ones can be far off, and in four salts with nearly degenerate d orbitals Fe's Mössbauer splittings were mostly 1.6 to 3 times too large."}, "notes": ["The gradients are for atoms at rest. Vzz is the tensor's principal value of largest size. A coupling is the size of eQVzz/h, for the isotope's tabulated quadrupole moment Q (Stone, IAEA, INDC(NDS)-0833, 2021).", "Spin–orbit coupling is left out, which can move the gradients at and beside Hf. In our tests it moved some heavy elements' by next to nothing, and Bi's in Bi₂Se₃ by over half.", "The remaining notes are on the crystal's structure and ground state.", "A non-collinear magnetic order, of which none was calculated, may be lower.", "r²SCAN can give a metal moments that are too large, or that the real one lacks, and can choose the wrong order."], "caution": "Some of these results are doubtful; see the notes after them.", "structure": {"cell": {"a": 5.41, "c": 5.572}, "sites": [["Hf", "2d", "1/3", "2/3", 0.1297], ["Mn", "1a", 0, 0, 0], ["Zn", "6i", 0.1782, 0.8218, 0.6692]], "relaxed_in": "r²SCAN", "starting_structure": "a calculated one from the Alexandria database"}, "values": {"sites": {"Hf": {"Vzz_1e21_V_per_m2": 16.2, "asymmetry": 0.01, "isotope": "177Hf", "quadrupole_coupling_size_MHz": 1323, "highest_NQR_line_MHz": 283}, "Mn": {"Vzz_1e21_V_per_m2": 1.46, "asymmetry": 0.19, "Vzz_axis": "along c", "isotope": "55Mn", "quadrupole_coupling_size_MHz": 11.7, "highest_NQR_line_MHz": 3.48}, "Zn": {"Vzz_1e21_V_per_m2": 2.09, "asymmetry": 0.2, "isotope": "67Zn", "quadrupole_coupling_size_MHz": 6.17, "highest_NQR_line_MHz": 1.84}}}, "ground_state": {"method": "r²SCAN", "program": "dft", "energy_above_hull_meV_per_atom": 47, "magnetic_order": "antiferromagnetic"}, "notes_on_the_results": {"notes": ["By Löwdin's projections, Mn's d orbitals hold 5.76 electrons, and dxy + dx²−y² − (dxz + dyz)/2 − dz² is −0.04, with z along the axis of Vzz. These counts move charge from anions to cations, so they compare only between sites with like neighbours, and to about 0.03 electron. A positive imbalance makes Vzz more positive, but uneven p orbitals, which aren't counted, often outweigh it.", "At Hf and Zn, a coarser mesh of k-points may change the gradient by up to a quarter, or by 0.04 × 10²¹ V/m² where it is small.", "The gradients are those of the magnetic state, whose order, uneven filling of the orbitals or slight distortion can give a site a gradient or an asymmetry that the structure's symmetry forbids. Where it makes a site's atoms differ, the largest is given. Vzz runs from +1.78 to +2.09 at Zn. An NQR line leaves out the hyperfine field of that order, which would split it.", "The remaining notes are on the crystal's structure and ground state.", "In its magnetic order, a distortion strains the crystal by up to 0.5% and shifts atoms by up to 0.01 Å, which is averaged out in the structure that is given."]}, "run_times": {"this_property": ["r²SCAN single point with electric field gradients, 2 runs (18 atoms, spin-polarised): 59 s (360 k-points) and 97 s (672 k-points) on 16 vCPUs (AMD EPYC).", "r²SCAN single point (18 atoms, 360 k-points, spin-polarised): 82 s on 16 vCPUs (AMD EPYC).", "Together these used 63 vCPU-minutes."]}}